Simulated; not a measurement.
{"formula": "CaCN2", "space_group": "R-3m", "property": "point defect", "of": {"defect": "interstitial N"}, "method": {"name": "r²SCAN supercell at one k-point, searched from several starting structures in PBEsol, corrected for its size, and set against HSE06's band edges", "program": "VASP 6.6.1, with our DFT code for the band edges and the permittivity, and pydefect 0.10.1 for the correction", "known_error": "This sort of defect wasn't checked systematically, but donors' levels deeper than 0.1 eV were 0.4 eV from measured ones on average, and anion vacancies' 0.6 eV, and localised holes were up to 0.8 eV too deep; formation energies were 0.5 eV off for Schottky and Frenkel pairs, nearly all in halides, and a like calculation of neutral oxygen vacancies was 0.8 eV off."}, "notes": ["Charges from +1 to −3 were calculated, in a supercell of 64 atoms whose images lie 9.8 Å apart. There, at one mean-value k-point, away from Γ, VASP relaxed 17 defect structures with PBEsol, and then, with r²SCAN, the best at each charge that the defect held. A relaxation stops, often at its first step in the second functional, once it is predicted to gain under 4 meV more in the first or 8 meV in the second, and that gain is counted. One that runs out of steps may have up to 50 meV left. The size correction (after Kumagai and Oba) uses a static permittivity of 6.1 to 10.3 by axis.", "N₂ is taken as no richer than at 1000 K and 1 bar, and all else is at 0 K.", "The remaining notes are on the crystal's structure and ground state.", "The gap in r²SCAN is typically 20 to 30% too narrow, by our tests."], "caution": "Some of these results are doubtful; see the notes after them.", "structure": {"cell": {"a": 3.683, "c": 14.795}, "sites": [["Ca", "3a", 0, 0, 0], ["C", "3b", 0, 0, 0.5], ["N", "6c", 0, 0, 0.417]], "relaxed_in": "r²SCAN", "starting_structure": "a measured one from the Crystallography Open Database"}, "values": {"host_band_gap_eV": 4.82, "stable_charges": [1, 0, -1, -2, -3], "transition_levels": [{"charges": "+1/0", "above_valence_band_eV": 1.91, "below_conduction_band_eV": 2.91}, {"charges": "0/-1", "above_valence_band_eV": 2.0, "below_conduction_band_eV": 2.82}, {"charges": "-1/-2", "above_valence_band_eV": null, "below_conduction_band_eV": null}, {"charges": "-2/-3", "above_valence_band_eV": 4.32, "below_conduction_band_eV": 0.5, "kind": "hole localised at the defect"}], "formation_energy_with_fermi_level_at_valence_band_top_eV": {"+1": 3.1, "0": 5.01, "-1": 7.01, "-2": 10.16, "-3": 14.49}, "formation_energy_with_fermi_level_in_mid_gap_eV": 4.6, "growth_for_these_energies": {"favours_the_defect": "most", "chemical_potentials_from_elements_at_0_K_eV": {"N": -1.03}, "in_equilibrium_with": ["N₂ gas at 1000 K and 1 bar"]}, "opposite_growth": {"chemical_potentials_from_elements_at_0_K_eV": {"N": -1.73}, "in_equilibrium_with": ["solid Ca₄(CN₂)N₂ from the Materials Project", "solid Ca₂C₃ from our own calculations"], "adds_to_formation_energy_eV": 0.7}, "unpaired_electrons": {"+1": 0, "0": 1, "-1": 0, "-2": 1, "-3": 0}, "capture_of_a_carrier": {"charge_before": 0, "captures": "electron", "zero_phonon_line_eV": 2.82, "relaxation_energy_eV": 1.43, "mean_phonon_energy_meV": 91, "huang_rhys_factor": 15.8, "classical_barrier_to_nonradiative_capture_eV": 0.33, "emission_peak_if_radiative_eV": 1.38, "emission_width_at_300_K_eV": 0.88}}, "ground_state": {"method": "r²SCAN", "program": "our DFT code", "energy_above_hull_meV_per_atom": 0, "magnetic_order": "none"}, "notes_on_the_results": {"notes": ["Aligned by the mean electrostatic potential, HSE06's valence-band top lies 0.49 eV below r²SCAN's, and its conduction-band bottom 0.34 eV above r²SCAN's, whose gap is 3.99 eV with the supercell's settings. Unless it is said below, a deep level stays put while those edges move, so its depth changes by that edge's shift.", "The level (−1/−2) isn't settled, since if the localised hole comes out too deep, it comes out too near the valence band. The crossing (−1/−3) doesn't depend on that, and lies 3.74 eV above the valence-band top. At the level (−2/−3) the hole is localised on a pair of N that were 2.31 Å apart. Its energy is taken from the orbital that it empties, in the distorted cell with that orbital filled, since r²SCAN would spread it out, and moves with the valence-band top from r²SCAN to HSE06.", "At a charge of −3, it has 1 C at 1.37 Å. At a charge of −1, it has 1 C at 1.36 Å. At a charge of 0, with one unpaired electron and 88% of the atoms' spin on two N, it has 1 C at 1.38 Å and 1 N at 1.47 Å. At a charge of +1, it has 1 N at 1.12 Å, and one C atom has moved 1.2 Å away from it. At a charge of −2 the defect has the localised hole. It is shared by two N, which close from 2.31 to 2.17 Å and hold 37% and 34% of its orbital.", "From its element at 0 K, whatever else that would form, it costs 1.03 eV less.", "At a charge of 0 the defect can capture an electron from the conduction-band bottom, which frees 2.82 eV. The atoms then move, by 2.9 amu^½ Å in mass-weighted distance, and give 1.43 eV to phonons, so the emission peaks at 1.38 eV. Of that relaxation, 0.39 eV is the correction for the cell's size, mostly for the ions' polarisation beyond it. The motion and its forces are only those within the cell. By the forces that set off that motion, the phonons' mean energy is 91 meV, and so the Huang–Rhys factor is 16. That makes the band 0.85 eV wide at half its height in the cold, and 0.88 eV at 300 K. The two states' parabolas cross 0.33 eV up, which is the classical barrier to capture without light. Any error in HSE06's gap passes into these energies. Stiff modes rule the phonons' mean energy, so the Huang–Rhys factor is a lower bound. The electron is taken from its band's edge, though by this method it first traps itself in this crystal, by 0.50 eV, which would lower the zero-phonon line by as much. In our tests in GaN, this method's emission peaks were 0.15 to 0.9 eV too low.", "By this method a hole also traps itself in the perfect crystal, by 0.17 eV, so no more than the rest of its depth binds it to the defect.", "These numbers aren't settled, and are only for information. Counted from the valence-band top, the runs put the level (−1/−2) at 3.15 eV.", "The size correction reaches 1.9 eV, so the energy at a charge of −3 is less sure. By this method, the last electron at a charge of −3 is bound hardly more deeply, if at all, than one that traps itself in the perfect crystal, which gains 0.50 eV with its self-interaction avoided. So it may belong or pass to the host, and that charge may not be stable. The charge 0 is stable by only 0.05 eV, which is within this method's error, so it may not be stable at all. Each charge's spin was chosen in PBEsol, at a k-point that splits degenerate levels, so a higher one may be the true one. Only its likeliest places were calculated, so a lower one may have been missed. Only the nearest neighbours are listed, so longer bonds may be left out. HSE06 often makes so wide a gap too narrow, by a few tenths of an eV or, in the widest, by over 2 eV, so levels may lie further from one edge or both than is given, and one just inside the true gap may be missed. The edges' error also passes into the formation energies of charged states, and of those with a shallow or localised carrier."]}, "run_times": {"this_property": ["Our DFT code, r²SCAN single point (4 atoms, 196 k-points): 3 s on 4 vCPUs (AMD EPYC).", "Our DFT code, HSE06 single point with band energies (4 atoms, 108 k-points, bands at 3 k-points): 8 s on 16 vCPUs (AMD EPYC).", "Our DFT code, r²SCAN single point with band energies (4 atoms, 320 k-points, bands at 4 k-points): 5 s on 4 vCPUs (AMD EPYC).", "Our DFT code, r²SCAN DFPT Γ-point phonons, permittivity and Born charges with their ground state (4 atoms, 196 k-points, further k-points of its own for the field's response): 13 s on 4 vCPUs (AMD EPYC).", "pydefect, finite-size charge corrections, 28 runs: 2 to 4 s each on 4 vCPUs (AMD EPYC), summing to 79 s.", "Its runs, timed or not, include those on the perfect crystal, and any on an element, but not those behind its hull of competing phases."]}}